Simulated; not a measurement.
{"formula": "ZrI3", "space_group": "P6_3/mcm", "property": "relaxed structure and formation energy", "method": {"name": "r²SCAN+rVV10", "program": "our DFT code", "known_error": "On crystals of molecules or chains in our tests, it missed measured formation enthalpies by 0.07 eV per atom and volumes by 3% on average. Its competing phases and elements may have used any of our builds. Put on one zero, their energies agreed within 0.13 meV per atom in nine of ten, but about one magnetic run in fifty ended in another state."}, "notes": ["A learned potential took the relaxation's first steps, and DFT finished it. No distortion of lower symmetry was looked for, except any that an order of spins or orbitals brings, so the crystal may be unstable against one.", "The values with spin–orbit coupling rest on a further run, with no atom moved. All the others leave it out. In our tests on six compounds, our DFT code and VASP differed by 0.01 eV per atom on average in the coupling's effect on the formation energy.", "The hull is built from a list of measured and predicted phases of these elements, in the same method. Most of those were relaxed by a learned potential and then loosely by DFT, which in a few left the potential's cell as it was.", "In our tests the cohesive energies of 22 transition metals missed by 0.4 eV per atom on average, and a compound carries its elements' errors in proportion.", "The states at the Fermi level are averaged over about 0.1 eV."], "structure": {"cell": {"a": 7.32, "c": 6.521}, "sites": [["Zr", "2b", 0, 0, 0], ["I", "6g", 0.3295, 0, 0.25]], "relaxed_in": "r²SCAN+rVV10", "before_relaxation": {"source": "a calculated one from the Materials Project", "space_group": "P6_3/mcm", "cell": {"a": 7.5, "c": 6.563}, "sites": [["Zr", "2b", 0, 0, 0], ["I", "6g", 0.3226, 0, 0.25]]}}, "values": {"formation_energy_eV_per_atom": -1.108, "energy_above_hull_meV_per_atom": 0, "cohesive_energy_eV_per_atom": 3.69, "band_gap_eV": 0.0, "states_at_fermi_level_per_eV_per_atom": 0.35, "unenhanced_sommerfeld_coefficient_mJ_per_K2_per_mol_of_atoms": 0.82, "density_g_per_cm3": 5.18, "volume_Å3_per_atom": 37.82, "magnetic_order": "none", "formation_energy_with_spin_orbit_eV_per_atom": -1.091, "band_gap_with_spin_orbit_eV": 0.0, "states_at_fermi_level_with_spin_orbit_per_eV_per_atom": 0.36, "dimensions_of_bonding": 1, "is_polar": false, "nearest_neighbours_Å": {"Zr–I": 2.91}, "neighbours": {"Zr": "6 I at 2.91 Å and 2 Zr at 3.26 Å [ZrI₆ octahedron]", "I": "2 Zr at 2.91 Å (68° apart)"}, "lowest_mixture_of_other_formulas": [{"formula": "ZrI4", "space_group": "P2/c", "share_of_atoms": 0.625, "formation_energy_eV_per_atom": -1.061, "structure_is_from": "the Materials Project"}, {"formula": "ZrI2", "space_group": "Pmn2_1", "share_of_atoms": 0.375, "formation_energy_eV_per_atom": -1.048, "structure_is_from": "the Materials Project"}], "energy_above_that_mixture_meV_per_atom": -52}, "measured": ["Measured: density 5.18 g/cm³ (hexagonal).", "Measured: formation enthalpy -431 kJ/mol (hexagonal).", "Measured: formation enthalpy -431 kJ/mol, or -1.12 eV/atom (hexagonal).", "Measured: volume 37.78 Å³/atom (diffraction)."], "notes_on_the_results": {"notes": ["Through its 6 I, Zr shares faces with 2 Zr.", "The strongest bonds, judged by their lengths, form chains, and the shortest contact between those is I–I at 4.11 Å.", "The formation energy is relative to ω-Zr (lower in r²SCAN+rVV10 than its usual form) and solid I₂.", "Another structure of this formula, one from the Materials Project in space group Pmmn, lies 5 meV per atom below the crystal, which counts as a tie, and its volume is about 2% larger.", "The relaxed crystal is itself among the listed phases, one from the Materials Project, and the Materials Project or the COD lists a sample in its space group.", "Weak moments appear on a coarse mesh of k-points, but not on the finest.", "With spin–orbit coupling it has no gap, as the last band that the electrons could fill and the next overlap by at least 0.26 eV. Without it there is none, as they overlap by at least 0.25 eV. The two overlaps come from different k-points, so a change in them needn't all be the coupling's. With so many states at the Fermi level, that doesn't mean that it is near a gap."]}, "run_times": {"relaxation_and_ground_state": ["Our DFT code, r²SCAN+rVV10 single point, 9 runs: from 8 s (8 atoms, 80 k-points, light settings) to 30 s (16 atoms, 48 k-points, spin-polarised, light settings) on 4 vCPUs (AMD EPYC), summing to 2.2 min.", "Our DFT code, r²SCAN+rVV10 single point, 3 runs (16 atoms, spin-polarised, light settings): from 9 s (40 k-points) to 13 s (48 k-points) on 16 vCPUs (AMD EPYC), summing to 34 s.", "Our DFT code, r²SCAN+rVV10 relaxation, 3 runs (8 atoms, spin-polarised): from 15 s (392 k-points, 3 steps) to 22 s (150 k-points, 6 steps) on 16 vCPUs (AMD EPYC), summing to 56 s.", "Our DFT code, r²SCAN+rVV10 single point with band energies (8 atoms, 162 k-points, bands at 84 k-points): 11 s on 16 vCPUs (AMD EPYC).", "Our DFT code, r²SCAN+rVV10 single point with density of states (8 atoms, 80 k-points, 640-point k-mesh for the density of states): 22 s on 4 vCPUs (AMD EPYC).", "Our DFT code, r²SCAN+rVV10+SOC single point with density of states (8 atoms, 80 k-points, 640-point k-mesh for the density of states): 99 s on 16 vCPUs (AMD EPYC).", "Our DFT code, r²SCAN+rVV10+SOC single point with band energies (8 atoms, 80 k-points, bands at 8 k-points): 11 s on 16 vCPUs (AMD EPYC).", "Together these used 67 vCPU-minutes."]}}